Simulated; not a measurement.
{"formula": "Cu2WS4", "space_group": "P-42m", "property": "relaxed structure and formation energy", "method": {"name": "r²SCAN+rVV10", "program": "dft", "known_error": "On layered crystals in our tests, it missed measured formation enthalpies by 0.08 eV per atom and volumes by 1.9% on average. Its competing phases and elements may have used any of our builds. Put on one zero, their energies agreed within 0.13 meV per atom in nine of ten, but about one magnetic run in fifty ended in another state."}, "notes": ["A learned potential took the relaxation's first steps, and DFT finished it. No distortion of lower symmetry was looked for, except any that an order of spins or orbitals brings, so the crystal may be unstable against one.", "The values with spin–orbit coupling rest on a further run, with no atom moved. All the others leave it out.", "The hull is built from a list of measured and predicted phases of these elements, in the same method. Most of those were relaxed by a learned potential and then loosely by DFT, which in a few left the potential's cell as it was.", "In our tests the cohesive energies of 22 transition metals missed by 0.4 eV per atom on average, and a compound carries its elements' errors in proportion.", "The formation energy is relative to fcc Cu, bcc W and orthorhombic S₈.", "r²SCAN+rVV10 puts Cu's and Ag's filled d levels too high, so such a compound's gap is typically 0.6 to 1.1 eV too narrow, and can close."], "structure": {"cell": {"a": 5.384, "c": 5.188}, "sites": [["Cu", "2e", 0.5, 0, 0], ["W", "1a", 0, 0, 0], ["S", "4n", 0.2394, 0.2394, 0.2487]], "relaxed_in": "r²SCAN+rVV10", "before_relaxation": {"source": "a calculated one from the Materials Project", "space_group": "P-42m", "cell": {"a": 5.414, "c": 5.484}, "sites": [["Cu", "2e", 0.5, 0, 0], ["W", "1a", 0, 0, 0], ["S", "4n", 0.2382, 0.2382, 0.2352]]}}, "values": {"formation_energy_eV_per_atom": -0.513, "energy_above_hull_meV_per_atom": 46, "cohesive_energy_eV_per_atom": 4.65, "band_gap_eV": 1.46, "gap_is_direct": false, "least_direct_gap_eV": 1.89, "density_g_per_cm3": 4.85, "volume_Å3_per_atom": 21.49, "magnetic_order": "none", "formation_energy_with_spin_orbit_eV_per_atom": -0.504, "band_gap_with_spin_orbit_eV": 1.43, "least_direct_gap_with_spin_orbit_eV": 1.87, "dimensions_of_bonding": 2, "is_polar": false, "nearest_neighbours_Å": {"W–S": 2.23, "Cu–S": 2.3}, "neighbours": {"Cu": "4 S at 2.30 Å and 2 W at 2.69 Å [CuS₄ tetrahedron, angles 105 to 112°]", "W": "4 S at 2.23 Å and 4 Cu at 2.69 Å [WS₄ tetrahedron]", "S": "1 W at 2.23 Å and 2 Cu at 2.30 Å"}, "shortest_distances_of_other_pairs_Å": {"Cu–Cu": 3.81}, "lowest_mixture_of_other_formulas": [{"formula": "CuS", "space_group": "R-3m", "share_of_atoms": 0.571, "formation_energy_eV_per_atom": -0.291, "structure_is_from": "our own calculations"}, {"formula": "WS2", "space_group": "P6_3/mmc", "share_of_atoms": 0.429, "formation_energy_eV_per_atom": -0.916, "structure_is_from": "the Materials Project"}], "energy_above_that_mixture_meV_per_atom": 46}, "measured": ["Measured on Cu2WS4 (I-42m): band gap 2.1 eV (powder, diffuse reflectance).", "Measured on Cu2WS4 (I-42m): optical gap 2.1 eV (roughly, at an unstated temperature, by diffuse reflectance, on a powder)."], "notes_on_the_results": {"notes": ["Through its 4 S, Cu shares edges with 2 W, and corners with 4 Cu (Cu–S–Cu 112°). Through its 4 S, W shares edges with 4 Cu.", "The strongest bonds, judged by their lengths, form layers, and the shortest contact between those is S–S at 3.67 Å.", "Another structure of this formula, a measured one (COD 7117863) in space group I-42m, lies 7 meV per atom below the crystal. That structure has a formation energy of −0.520 eV per atom and 21.0 Å³ per atom, and is listed with 7 atoms in its primitive cell. On its own mesh of k-points, that structure's gap is 1.7 eV in r²SCAN+rVV10.", "The CuS in the mixture lies 8 meV per atom below a measured form, which is in space group P6_3/mmc (COD 9009723).", "No moments survive from a start with parallel spins.", "The band gap is indirect, from A to X. The least direct gap lies at a point near k = (0.4, 0, 0). Here k is in the reciprocal axes of the conventional cell."]}, "run_times": {"relaxation_and_ground_state": ["r²SCAN+rVV10 single point, 2 runs (7 atoms): 5 s (36 k-points) and 7 s (54 k-points, spin-polarised) on 4 vCPUs (AMD EPYC).", "r²SCAN+rVV10 relaxation, 3 runs (7 atoms): from 5 s (54 k-points, 2 steps) to 10 s (250 k-points, 2 steps) on 4 vCPUs (AMD EPYC), summing to 24 s.", "r²SCAN+rVV10 single point with band energies, 2 runs (7 atoms, 54 k-points): 7 s (bands at 28 k-points) and 10 s (bands at 59 k-points) on 4 vCPUs (AMD EPYC).", "r²SCAN+rVV10+SOC single point with band energies (7 atoms, 36 k-points, bands at 11 k-points): 10 s on 4 vCPUs (AMD EPYC).", "Together these used 4.2 vCPU-minutes."]}}